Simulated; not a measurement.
{"formula": "Ca2AgF6", "space_group": "P-1", "property": "lattice thermal conductivity", "of": {"temperature_K": 600}, "method": {"name": "the phonons' Boltzmann equation with three-phonon, four-phonon and isotope scattering but none by spins, and wave-like tunnelling between branches, on forces from r²SCAN", "program": "The DFT code, phono3py 4.13 and FourPhonon 1.3, with our own scripts for the force constants", "known_error": "In our tests near 300 K, some in PBEsol, crystals that were too anharmonic for this method or had imaginary modes came out at 0.3 to 4 times the measured value."}, "notes": ["The crystal is taken as perfectly ordered, and any mixing of its elements on one kind of site, as in a solid solution, would usually lower the conductivity, and greatly if their masses differ widely.", "The forces are those of the ferromagnetic state that was calculated, at 0 K. Heat that the spins carry is left out, and so is their scattering of phonons. That scattering would lower the lattice's part, above all where the spins are disordered. In our test at 300 K, MnF₂, MnO and MnTe, and NiO and Fe₂O₃ with a U, came out at 0.7 to 1.4 times their measured conductivities, but Cr₂O₃ at 3.4 times.", "An element's sites are numbered in the order in which the structure lists them.", "Wavevectors q are in the reciprocal axes of the conventional cell.", "The remaining notes are on the crystal's structure and ground state.", "r²SCAN can choose the wrong magnetic order, or give one to a crystal that really has none."], "caution": "Some of these results are doubtful; see the notes after them.", "values": {"conductivity_W_per_m_K": null}, "structure": {"cell": {"a": 3.901, "b": 5.453, "c": 6.442, "alpha": 108.82, "beta": 106.23, "gamma": 94.37}, "sites": [["Ag", "1a", 0, 0, 0], ["Ca", "2i", 0.3256, 0.3341, 0.6652], ["F", "2i", 0.1615, 0.4628, 0.3456], ["F", "2i", 0.1889, 0.9513, 0.3291], ["F", "2i", 0.4539, 0.2563, 0.0134]], "relaxed_in": "r²SCAN", "starting_structure": "a calculated one from the Alexandria database"}, "ground_state": {"method": "r²SCAN", "program": "dft", "energy_above_hull_meV_per_atom": 39, "magnetic_order": "ferromagnetic"}, "notes_on_the_results": {"notes": ["The conductivity isn't settled, since in displacements as large as thermal motion's at 600 K the cubic forces are 30.8% of the harmonic ones, and we trust force constants of the lattice at rest only up to 30%. The fitted force constants give no imaginary phonon.", "Its phonons' widths are on average 11.1% of their frequencies, where we trust this perturbation theory only up to 8%. The solution itself came to 1.70 W/(m K), as a mean over directions. That and the figures below may be far off, and count as no values. In our tests, crystals that were too anharmonic mostly came out at 0.4 to 0.9 times their measured conductivities, but CuI at 4 times. The force constants were fitted to the forces in 40 randomly displaced supercells, with Born charges found by perturbation theory with PBEsol+U, on the crystal as relaxed in that, with a U of 5 eV on Ag.", "By direction, the solution came to 1.62 W/(m K) along a, 1.68 along b and 1.99 along c, and its principal values are 1.32, 1.64 and 2.13. The lowest lies 35° from the normal to a and c.", "The heat capacity is 2.95 MJ/(m³ K). In displacements as large as classical thermal motion's, the cubic forces are 31% of the harmonic ones. The strongest bonds set that figure, which says little of a loosely held atom. Over all the modes, most of which carry little heat, the phonons' widths are on average 11.1% of their frequencies. Four-phonon collisions make 18% of the scattering of those that carry the heat.", "Half of the heat is carried by phonons below 62 cm⁻¹, and nine tenths below 254, in a spectrum that reaches 465. Half is carried by free paths of over 5.2 nm, in modes that hold 0.95% of the heat capacity. Half is carried by phonons that are faster than 2.7 km/s, and half by those that live longer than 1.7 ps. These medians follow whichever modes still carry the heat, so more scattering can raise them.", "By frequency, in steps of 50 cm⁻¹ from zero, the shares of the heat are 39, 32, 8, 6, 5, 4 and 3%, with 3% above 350. By branch, counted from the lowest at each wavevector, the first 6 carry 17, 35, 20, 3, 2 and 2%, and the other 21 together 21%.", "These are the 8 modes with the largest shares of the heat on this mesh of 1,053 wavevectors, each with its number of equivalent wavevectors, its frequency, speed and lifetime, and their joint share: branch 2 at q = (0, 0, 1/9), ×2, 22 cm⁻¹, 3.4 km/s, 25 ps, 2.9%; branch 3 at q = (0, 0, 1/9), ×2, 35 cm⁻¹, 5.3 km/s, 7.4 ps, 2.1%; branch 3 at q = (0, 1/9, −1/9), ×2, 45 cm⁻¹, 5.6 km/s, 4.5 ps, 1.7%; branch 3 at q = (1/13, 0, 0), ×2, 37 cm⁻¹, 5.2 km/s, 4.9 ps, 1.6%; branch 3 at q = (0, 1/9, 0), ×2, 38 cm⁻¹, 5.2 km/s, 4.6 ps, 1.5%; branch 2 at q = (0, 1/9, −1/9), ×2, 23 cm⁻¹, 3.0 km/s, 14 ps, 1.4%; branch 2 at q = (1/13, 0, 0), ×2, 20 cm⁻¹, 3.3 km/s, 11 ps, 1.4%; branch 2 at q = (0, 1/9, 0), ×2, 21 cm⁻¹, 2.9 km/s, 14 ps, 1.4%. The modes nearest Γ also stand for the longer waves that the mesh misses, so their shares, and those of the lowest frequencies, depend on the mesh. The four-phonon rates are sampled at random, so the lifetime and share of a mode that is scattered mostly that way can be far off.", "It would be 14% higher without four-phonon scattering, the same with one isotope of each element, and the same by relaxation times, which treat every collision as resisting the flow. Tunnelling between modes gives 39% of it, or 0.67 W/(m K), which is left out of the shares of the heat above. Our own correction for the longest sound waves, which phono3py's mesh samples poorly, gives 7% of the conductivity. In grains of 100 nm, whose walls scatter every phonon, it is 1.58 W/(m K), or 93% as much. That includes 0.67 W/(m K) of tunnelling, which was calculated again with the walls' scattering added to the modes' widths. Of the heat in those grains, tunnelling aside, half is carried below 68 cm⁻¹ and nine tenths below 268, and the lowest three branches carry 68%. With tunnelling, the conductivity within such a grain is 1.53 W/(m K) along a, 1.57 along b and 1.83 along c. Tunnelling isn't calculated again for the mean values without four-phonon scattering and with one isotope of each element, but is held at 0.67 W/(m K).", "By the fitted force constants, the lowest optical mode at Γ is 107 cm⁻¹, with 56% of its kinetic energy on Ag, 28% on Ca and 17% on F (13% on F1); and the lowest mode of the waves that double the cell, at q = (0, 1/2, 0), is 66 cm⁻¹, moving the atoms mostly along a, with 76% of its kinetic energy on Ag and 24% on F (12% on F2 and 12% on F3). A mode can be low because its atoms are heavy, so these shares needn't show which atom is held most loosely.", "At 600 K its phonons are strongly damped. Heat then also shifts their frequencies, which is left out, and can change the value by a third or more.", "A separate calculation of its harmonic spectrum, by frozen waves, found no imaginary mode at its own wavevectors.", "The remaining notes are on the crystal's structure and ground state.", "The crystal's relaxation began in space group Immm with 9 atoms in the primitive cell, and didn't keep that symmetry.", "Without a U, the gap in r²SCAN of a compound with moments on an open d shell can be several times too narrow."]}, "run_times": {"this_property": ["Drawing of randomly displaced supercells: 2 s on 4 vCPUs (Intel Xeon).", "r²SCAN single point, 44 runs (spin-polarised): from 32 s (108 atoms, 4 k-points) to 8.9 min (180 atoms, 12 k-points) on 16 vCPUs (AMD EPYC), summing to 58 min.", "PBEsol+U single point, 3 runs (spin-polarised): from 11 s (9 atoms, 360 k-points) to 18 s (36 atoms, 24 k-points) on 16 vCPUs (AMD EPYC), summing to 42 s.", "PBEsol+U search for the lowest filling of the orbitals (36 atoms, 8 k-points, spin-polarised, light settings): 5.2 min on 4 vCPUs (AMD EPYC).", "PBEsol+U relaxation, 2 runs (36 atoms, spin-polarised): 42 s (24 k-points, 7 steps) and 56 s (80 k-points, 2 steps) on 16 vCPUs (AMD EPYC).", "PBEsol+U single point with band energies, 3 runs (9 atoms, 360 k-points, spin-polarised): from 12 s (bands at 15 k-points) to 16 s (bands at 282 k-points) on 16 vCPUs (AMD EPYC), summing to 42 s.", "PBEsol+U DFPT permittivity and Born charges with their ground state (9 atoms, 140 k-points, further k-points of its own for the field's response, spin-polarised): 28 s on 16 vCPUs (AMD EPYC).", "phono3py and FourPhonon, phonon Boltzmann transport with three-phonon scattering and randomly sampled four-phonon processes, after a fit of force constants to given forces (9 atoms, 1,053 three-phonon q-points): 7.4 min on 16 vCPUs (AMD EPYC).", "Together these used 19 vCPU-hours."]}}